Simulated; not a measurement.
{"formula": "TiV4Cr", "space_group": "P4/mmm", "property": "magnetic moments under pressure", "method": {"name": "r²SCAN, from cells of slightly less and more volume with the shape and atoms relaxed, at 0 K", "program": "dft", "known_error": "In our tests of r²SCAN on three strongly magnetic metals, the net moment's fall with pressure was within 12% of the measured one in two of them, but three times too small in YFe₂, and in 29 crystals whose d ln m/d ln V was 1 or more, another meta-GGA found no magnetic order in half, and typically differed by a factor of two in the rest."}, "notes": ["r²SCAN can give V, Cr or Mn moments that are too large, or that the real metal lacks, and may then make it far too soft. In one test, on ten metals in which a third or more of the atoms were of those elements and had at least 1 μB, three bulk moduli were 24 to 43% below the measured ones, and the rest within 18%.", "The remaining notes are on the crystal's structure and ground state.", "r²SCAN puts the magnetic metals Cr, Fe and Co too low in energy beside many of their compounds, so one that has been made can seem unstable, most of all where that element is among its competing phases.", "r²SCAN can give a metal moments that are too large, or that the real one lacks, and can choose the wrong order.", "r²SCAN's large moments on V made several metals' volumes over 5% too large in our tests."], "caution": "The crystal's structure or ground state is in some doubt; see the notes after the results.", "values": {"log_moment_slope_with_log_volume": 6.01, "hydrostatic_bulk_modulus_GPa": 108}, "structure": {"cell": {"a": 3.016, "c": 9.298}, "sites": [["Ti", "1a", 0, 0, 0], ["V", "2g", 0, 0, 0.3494], ["V", "2h", 0.5, 0.5, 0.181], ["Cr", "1d", 0.5, 0.5, 0.5]], "relaxed_in": "r²SCAN", "starting_structure": "a calculated one from the Alexandria database"}, "ground_state": {"method": "r²SCAN", "program": "dft", "energy_above_hull_meV_per_atom": 35, "magnetic_order": "ferrimagnetic", "kind_of_order_is_decided_in_this_method": false}, "notes_on_the_results": {"notes": ["With 2% less and more volume (steps of 0.02 in ln V), and the shape and atoms relaxed, in the same magnetic order, the pressure changes by +2.31 and −2.00 GPa, which is a bulk modulus of 108 GPa. Each 1% of volume changes a by 0.41% and c by 0.17%.", "The integral of the spin density's size, which is 1.23 μB per atom, changes by −12.16% when squeezed and by +11.86% when stretched, so d ln m/d ln V is 6.01. The net moment changes by −0.192 and +0.179 μB per formula unit.", "The remaining notes are on the crystal's structure and ground state.", "The crystal's relaxation began in space group C2/m with 6 atoms in the primitive cell, and ended within 0.03 Å of the higher symmetry of space group P4/mmm.", "The magnetic order is undecided, since the lowest states are too close to rank with confidence."]}, "run_times": {"this_property": ["r²SCAN relaxation in a fixed cell, 7 runs (12 atoms, 512 k-points, spin-polarised): from 44 s (1 step) to 3.6 min (4 steps) on 16 vCPUs, summing to 13 min."]}}